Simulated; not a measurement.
{"formula": "Rb2Np3HfO12", "space_group": "R-3m", "property": "magnetic ordering temperature, exchange couplings and magnons", "method": {"name": "r²SCAN+U (U = 1 eV on Np) fit to collinear orders' energies, with a classical Monte Carlo", "program": "The DFT code and UppASD 6.0.2", "known_error": "Our tests had too few crystals with such spins to give its error."}, "notes": ["These values belong to the calculated collinear order, which may well not be the real one, and another order would have others.", "The couplings are from the energies of collinear orders, with the relaxed crystal held. 14 runs were made, in cells of up to 36 atoms. The k-meshes have 18 to 27 points.", "The Curie–Weiss temperature is much rougher than an ordering temperature, and can have the wrong sign where couplings compete.", "With the same couplings, quantum spins S would have mean-field and Curie–Weiss temperatures (S + 1)/S times as large as these classical ones.", "With a U the couplings and magnons may still be too strong. Classical spins order too low, which can hide that in the temperature.", "The remaining notes are on the crystal's structure and ground state.", "The ground state's moments on neptunium are the spins alone, without the orbital moments that spin–orbit coupling brings. The real moments on neptunium, and their order, may be quite different, or they may vanish.", "With spin–orbit coupling a gap in r²SCAN+U is usually too narrow, so it needn't be nearer the real one than the gap without.", "r²SCAN+U can choose the wrong magnetic order, or give one to a crystal that really has none."], "caution": "Some of these results are doubtful; see the notes after them.", "values": {"neel_temperature_K": null}, "structure": {"cell": {"a": 7.834, "c": 18.335}, "sites": [["Rb", "6c", 0, 0, 0.3728], ["Np", "9d", 0.5, 0, 0.5], ["Hf", "3a", 0, 0, 0], ["O", "18h", 0.1269, 0.8731, 0.9373], ["O", "18h", 0.1283, 0.8717, 0.1906]], "relaxed_in": "r²SCAN+U (U = 1 eV on Np)", "starting_structure": "a calculated one from the Alexandria database"}, "ground_state": {"method": "r²SCAN+U", "program": "dft", "energy_above_hull_meV_per_atom": 41, "magnetic_order": "antiferromagnetic", "kind_of_order_is_decided_in_this_method": false}, "notes_on_the_results": {"notes": ["Because of the f moments of Np, none of the figures below is given as a value.", "They are fitted to E = −Σ J e·e over pairs of unit vectors, so a positive J favours parallel spins. There are 7 couplings, out to 7.8 Å, which take in those of longer bonds. Of the couplings, 2 are too small to tell from none, and taken as none. The fit misses the energies by 0.00 meV per spin, where those energies span 8.0 meV per spin. The spins are Np 1.0 μB, by the orders' net moments. Spin–orbit coupling is left out, and the functional describes the f moments of Np badly, so what follows may be far from the truth.", "The chief couplings in meV, each with the first atom's number of such neighbours and how their spins lie: Np–Np −2.80 (4 at 3.92 Å, 67% opposed), −0.05 (4 at 6.52 Å, 33% opposed), 0.00 (4 at 6.78 Å, 67% opposed), −0.24 (2 at 7.60 Å, opposed), +0.07 (4 at 7.83 Å, parallel).", "All of one atom's couplings add up to: Np +4.45 meV. In such a sum each counts as positive where it favours this order. In the model, parallel spins lie 8.0 meV per spin above this order, with the structure held.", "Cooled in UppASD, the model ends in a spiral or canted state, 0.92 meV per spin below this order. That gain is 29.1% of the cooled state's energy. In that state the Np–Np pairs at 3.92 Å that are parallel in this order have a mean cosine of −0.50, and the Np–Np pairs at 3.92 Å that are opposed in this order have a mean cosine of −0.50.", "In a classical Monte Carlo (UppASD) the cooled state orders at 5.1 K, against 24 K in mean field. That state isn't the collinear order that was calculated. The Curie–Weiss temperature is −45 K for these classical spins.", "The remaining notes are on the crystal's structure and ground state.", "The magnetic order is undecided, since the lowest states are too close to rank with confidence.", "The ground state's band edges weren't searched for again with spin–orbit coupling, so its gap with that may be too wide."]}, "run_times": {"this_property": ["r²SCAN+U single point, 12 runs (36 atoms, spin-polarised): from 25 s (25 k-points) to 88 s (18 k-points) on 16 vCPUs (Intel Xeon), summing to 13 min.", "r²SCAN+U single point, 2 runs (18 atoms, 3×3×3 k-mesh, spin-polarised): 64 to 99 s each on 4 vCPUs (Intel Xeon).", "UppASD, classical Heisenberg Monte Carlo temperature scan with the model's ground state (6 spins and 54 couplings per cell, supercells of some thousands of spins): 38 s on 16 vCPUs (AMD EPYC).", "Together these used 3.7 vCPU-hours."]}}